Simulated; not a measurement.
{"formula": "K2ThIrO6", "space_group": "Fm-3m", "property": "magnetic ground state among collinear orders", "method": {"name": "r²SCAN", "program": "dft", "known_error": "On insulators without a U in our tests, it told rightly whether a magnet has a net moment or is an antiferromagnet in 124 of 135, missed measured ordered moments by 0.4 μB on average, and gave an order to 9 of 22 that really have none. Its competing phases and elements may have used any of our builds. Put on one zero, their energies agreed within 0.13 meV per atom in nine of ten, but about one magnetic run in fifty ended in another state."}, "notes": ["The moments are spins alone, and a site's is that within a sphere whose radius is about 0.4 of its atom's shortest bond. That holds only a third to three quarters of a 4d or 5d ion's spin.", "The values with spin–orbit coupling rest on a further run, with no atom moved and the spins started along c. All the others leave it out.", "The ground state's two gaps alone don't show whether spin–orbit coupling has inverted the bands.", "The magnetic orders were compared without spin–orbit coupling, which is strong on Ir, and can change which is lowest."], "caution": "Some of these results are doubtful; see the notes after them.", "structure": {"cell": {"a": 8.415}, "sites": [["K", "8c", 0.25, 0.25, 0.25], ["Th", "4a", 0, 0, 0], ["Ir", "4b", 0.5, 0.5, 0.5], ["O", "24e", 0.2714, 0, 0]], "relaxed_in": "r²SCAN", "starting_structure": "a calculated one from the Alexandria database"}, "values": {"magnetic_order": "antiferromagnetic", "kind_of_order_is_decided_in_this_method": true, "net_moment_μB_per_formula_unit": 0.0, "site_moments_μB": {"Ir": [1.12, -1.12], "O": [0.15, -0.15]}, "with_spin_orbit": {"sizes_of_spin_moments_μB": {"Ir": 1.03, "O": 0.14}}, "without_it_on_the_same_k_points": {"sizes_of_spin_moments_μB": {"Ir": 1.12, "O": 0.15}}, "list_of_orders": [{"order": "the ground state's order (spins opposed in 2/3 of the Ir–Ir pairs at 5.95 Å)", "energy_meV_per_magnetic_atom": -100}, {"order": "spins opposed in half of the Ir–Ir pairs at 5.95 Å", "energy_meV_per_magnetic_atom": -79}, {"order": "parallel spins", "energy_meV_per_magnetic_atom": 0}, {"order": "no moments", "energy_meV_per_magnetic_atom": 343}]}, "ground_state": {"method": "r²SCAN", "program": "dft", "energy_above_hull_meV_per_atom": 28}, "notes_on_the_results": {"notes": ["By their coarse meshes of k-points, the list's energies can be several meV off.", "Spins are opposed in 2/3 of the Ir–Ir pairs at 5.95 Å and in none at 8.41 Å. The spins form alternating (100) layers, 4.2 Å apart.", "This is the lowest state found from four collinear starts. The list's distances and energies, per Ir, are from rougher runs with fewer k-points, on the structure relaxed from parallel spins. With the two compared states relaxed and with the full k-points, this state lies 100 meV per Ir below parallel spins.", "Without a U, the gap in r²SCAN of a compound with moments on an open d shell can be several times too narrow."]}}